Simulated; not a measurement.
{"formula": "CaIrO3", "space_group": "R-3", "property": "magnetic moments under pressure", "method": {"name": "r²SCAN, from cells of slightly less and more volume with the shape and atoms relaxed, at 0 K", "program": "dft", "known_error": "In our tests of r²SCAN on three strongly magnetic metals, the net moment's fall with pressure was within 12% of the measured one in two of them, but three times too small in YFe₂, and in 29 crystals whose d ln m/d ln V was 1 or more, another meta-GGA found no magnetic order in half, and typically differed by a factor of two in the rest."}, "notes": ["The values leave out spin–orbit coupling.", "The remaining notes are on the crystal's structure and ground state.", "Without a U, r²SCAN can turn an insulating oxide or halide with moments into a metal.", "The magnetic orders were compared without spin–orbit coupling, which is strong on Ir, and can change which is lowest.", "r²SCAN can give a metal moments that are too large, or that the real one lacks, and can choose the wrong order."], "caution": "The crystal's structure or ground state is in some doubt; see the notes after the results.", "values": {"log_moment_slope_with_log_volume": 0.14, "hydrostatic_bulk_modulus_GPa": 147}, "measured": ["Measured on CaIrO3 (Cmcm): bulk modulus 180.2 GPa (powder, in situ x-ray diffraction under pressure).", "Measured on CaIrO3 (Cmcm): bulk modulus 181 GPa (single crystal, single-crystal compression to 8 GPa)."], "structure": {"cell": {"a": 5.456, "c": 14.7}, "sites": [["Ca", "6c", 0, 0, 0.1366], ["Ir", "6c", 0, 0, 0.3386], ["O", "18f", 0.014, 0.384, 0.9271]], "relaxed_in": "r²SCAN", "starting_structure": "a calculated one from the Open Quantum Materials Database"}, "ground_state": {"method": "r²SCAN", "program": "dft", "energy_above_hull_meV_per_atom": 110, "magnetic_order": "antiferromagnetic", "kind_of_order_is_decided_in_this_method": false}, "notes_on_the_results": {"notes": ["With 2% less and more volume (steps of 0.02 in ln V), and the shape and atoms relaxed, in the same magnetic order, the pressure changes by +3.06 and −2.82 GPa, which is a bulk modulus of 147 GPa. Each 1% of volume changes a by 0.21% and c by 0.58%.", "The integral of the spin density's size, which is 0.20 μB per atom, changes by −0.30% when squeezed and by +0.27% when stretched, so d ln m/d ln V is 0.14.", "The remaining notes are on the crystal's structure and ground state.", "The crystal lies 110 meV per atom above another structure of this formula, a measured one (COD 9010357) in space group Cmcm.", "The magnetic order is undecided, since the lowest states are too close to rank with confidence.", "The Ir ions lie on a symmetry axis and, by a rough count from the net moment, may have their d level partly filled, and no run started from a Jahn–Teller distortion that alternates from ion to ion. So r²SCAN could have missed a gap that needs such a distortion, or an order of the orbitals or charges.", "Spin–orbit coupling takes the ground state's density of states at the Fermi level from 0.08 to 0.19 per eV per atom."]}, "run_times": {"this_property": ["r²SCAN relaxation in a fixed cell, 5 runs (20 atoms, 392 k-points, spin-polarised): from 18 s (2 steps) to 37 s (5 steps) on 16 vCPUs, summing to 2.3 min."]}}